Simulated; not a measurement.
{"formula": "Sr3Ag8In3", "space_group": "Immm", "property": "Bader charges", "method": {"name": "r²SCAN, with Bader's analysis of the density", "program": "our DFT code", "known_error": "In our tests on over 100 crystals, our DFT code's and VASP's mean charges of an element differed by 0.01 e in the median, and by about 0.3 e at most, in perchlorates, where our DFT code's match a calculation with all the electrons."}, "notes": ["Sites are numbered by element in the order of the structure's list, and are given only where an element's atoms differ by 0.05 e or more.", "A Bader charge is not an oxidation state: in a salt it's usually smaller, and in an alloy it also counts how the atoms share the space.", "Our own script averages the atoms' charges, and gives any maximum of the density on a bond between two like atoms of a non-metal or metalloid to those atoms.", "Electrons between the atoms, as in an electride, count as an atom's unless the density has a maximum there."], "values": {"mean_charges_e": {"Sr": 1.4, "Ag": -0.51, "In": -0.03}, "charges_of_unlike_sites_e": {"Ag1": -0.49, "Ag2": -0.54, "In1": -0.12, "In2": 0.01}, "mean_basin_volumes_Å3": {"Sr": 20.0, "Ag": 24.9, "In": 25.4}}, "structure": {"cell": {"a": 4.757, "b": 9.932, "c": 14.21}, "sites": [["Sr", "2a", 0, 0, 0], ["Sr", "4i", 0, 0, 0.2981], ["Ag", "8l", 0, 0.2831, 0.1366], ["Ag", "8l", 0, 0.3594, 0.3308], ["In", "2d", 0.5, 0, 0.5], ["In", "4h", 0, 0.2125, 0.5]], "relaxed_in": "r²SCAN", "starting_structure": "a calculated one from the Alexandria database"}, "ground_state": {"method": "r²SCAN", "program": "our DFT code", "energy_above_hull_meV_per_atom": 59, "magnetic_order": "none"}, "notes_on_the_results": {"notes": ["The remaining notes are on the crystal's structure and ground state.", "Another structure of this formula, one from Alexandria in space group C2/m, lies 28 meV per atom below the crystal."]}, "run_times": {"this_property": ["Our DFT code, r²SCAN single point with Bader charges (14 atoms, 288 k-points): 23 s on 16 vCPUs (Intel Xeon)."]}}